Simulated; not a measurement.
{"formula": "La2Zr2O7", "space_group": "Cmc2_1", "property": "vacancy", "of": {"defect": "O vacancy", "charge": 0}, "method": {"name": "r²SCAN supercell, relaxed in a fixed cell", "program": "dft", "known_error": "In 25 pure metals the vacancy's energy was 0.3 eV from the measured one on average and up to 1.1 eV off, and O's in twelve oxides 0.8 eV and up to 1.9; no alloy or metallic compound was checked, and of magnetic compounds only two oxides, whose O vacancies were 0.3 and 0.9 eV too high."}, "notes": ["Only the neutral defect was calculated, though in a crystal with a gap a charged one may cost less.", "An element's sites are numbered in the order in which the structure lists them.", "The remaining notes are on the crystal's structure and ground state.", "The gap in r²SCAN is typically 20 to 30% too narrow, by our tests."], "structure": {"cell": {"a": 4.087, "b": 27.558, "c": 5.79}, "sites": [["La", "4a", 0, 0.0566, 0], ["La", "4a", 0, 0.2161, 0.4416], ["Zr", "4a", 0, 0.3423, 0.4534], ["Zr", "4a", 0, 0.4461, 0.9679], ["O", "4a", 0, 0.0415, 0.4389], ["O", "4a", 0, 0.1483, 0.9399], ["O", "4a", 0, 0.2849, 0.6849], ["O", "4a", 0, 0.2898, 0.195], ["O", "4a", 0, 0.3901, 0.7405], ["O", "4a", 0, 0.4114, 0.2746], ["O", "4a", 0, 0.4861, 0.6374]], "relaxed_in": "r²SCAN", "starting_structure": "a guess, made by putting other elements into another crystal's structure, and relaxing or resizing it with learned potentials"}, "values": {"formation_energy_with_its_atom_put_in_its_element_eV": null, "element_as": null, "change_of_net_moment_muB": null}, "ground_state": {"method": "r²SCAN", "program": "dft", "energy_above_hull_meV_per_atom": 70, "magnetic_order": "none"}, "notes_on_the_results": {"notes": ["Its energy isn't settled. Of the 53 atoms over 5.0 Å away, it moves 10 by more than the 0.5 Å that is allowed. The largest such move is O's 0.69 Å, so the supercell may be too small for it, or the crystal unstable. The crystal itself has a lower form, into which the defect lets it relax. With the atom put back, the supercell of 88 atoms relaxes to 25 meV per atom under the crystal, or 2.22 eV in all. There O has moved furthest, by 0.67 Å, and to within 0.1 Å the space group is P2_1. In a supercell of 88 atoms that repeats every 10.0 Å, the calculation gave 6.62 eV for the vacancy on O7, against O₂ molecules. The vacancy is set against the supercell relaxed without it, which lies 2.22 eV under the undistorted crystal. A lone vacancy's energy in this crystal may be very different, so nothing here counts as a value. A learned potential (PET-OMat) finds the crystal itself ready to distort, as DFT does, so DFT started from the undistorted crystal. Other minima weren't looked for, and one may be lower.", "The remaining notes are on the crystal's structure and ground state.", "The crystal lies 70 meV per atom above another structure of this formula, a measured one (COD 2002248) in space group Fd-3m."]}, "run_times": {"this_property": ["The learned potential PET-OMat, relaxations of a supercell with a vacancy (87 atoms, 7 defect positions): 3.2 min on 16 vCPUs (AMD EPYC).", "r²SCAN relaxation in a fixed cell, 8 runs (9 k-points): from 1.8 min (88 atoms, 8 steps) to 3.2 min (87 atoms, 16 steps) on 16 vCPUs (AMD EPYC), summing to 20 min.", "r²SCAN single point, 16 runs: from 57 s to 2.6 min (both of those: 87 atoms, 9 k-points, spin-polarised) on 16 vCPUs, summing to 30 min.", "r²SCAN single point, 2 runs (22 atoms): 24 s (36 k-points) and 31 s (60 k-points) on 4 vCPUs (AMD EPYC).", "Together these used 14 vCPU-hours.", "Its runs, timed or not, include those on the perfect crystal, but not any shared ones behind its element's energy."]}}